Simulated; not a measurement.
{"guest": "Cl", "face": "ε-TaN(10-11)", "about": "Cl in place of N, from the face inwards. That bears on whether it gathers at the face of a growing film of TaN, or is buried in it. The face was cut from the crystal with a = 5.21, c = 2.91 Å, with N outermost.", "method": "Plane-wave PAW DFT in VASP 6.6.1, with its usual datasets at 450 eV. rev-vdW-DF2 made the structures, from the proposals of the learned potential PET-MAD. RPBE, BEEF-vdW and r²SCAN+rVV10 are single points on those, with all lengths scaled to each one's own lattice. The face is an ideal one, in a small cell with no other defect, and energies are electronic unless they say otherwise. The slab is Ta45N45, 11.6 Å thick with its lowest 33 atoms held, in a cell of 0.84 nm² by 25.2 Å. Its k-mesh is 2×2 shifted for structures and 4×4 shifted for energies, which are extrapolated from a Gaussian smearing of 0.2 eV, and have a dipole correction. The slab's runs have no spin, and each state was tested for a magnet from one start in rev-vdW-DF2. Against rev-vdW-DF2's, lengths are +0.8% in RPBE, +0.4% in BEEF-vdW, -0.2% in r²SCAN+rVV10. The guest is counted from HCl less ½ H2, in the gas, and the atom that it replaces from NH3 less 3/2 H2, in the gas, which needn't be in equilibrium with this compound.", "search": "One N atom was replaced in each of 4 of its planes. At each site, PET-MAD relaxed 32 starts up to 1.5 Å off the site, and DFT the lowest one or two that stayed within 2.4 Å of it and left the other atoms on theirs. Any structure in which whole planes of the film had slid was set aside, even if lower, since these values are for the unfaulted film. The guest may be lower between the atoms, on top of the face, or where a neighbour has filled the site, none of which is sought here, and nor is any barrier.", "known_errors": ["Our check against measurements, mostly quoted ones, had only lone atoms in pure metals, with no halogen and only two on a lattice site. It added the interstitials' zero-point energies. For the deepest H's energy against the enthalpy of solution in the bulk, in 14 cases (H), rev-vdW-DF2 was off by a mean 0.11 eV (24% of their mean size), and by 21% in the changes between them, which met our mark. The first figure is 42% in RPBE, 52% in BEEF-vdW and 23% in r²SCAN+rVV10. For the face's state against the deepest, beside the enthalpy of segregation, in 15 cases (C, S, Si and H), rev-vdW-DF2 was off by a mean 0.29 eV (23% of their mean size), and by 56% in the changes between them, which missed our mark. The first figure is 25% in RPBE, 25% in BEEF-vdW and 30% in r²SCAN+rVV10. Those on a lattice site were off by 0.70 eV (50%) and 0.75 eV (79%), against measurements that we had marked beforehand as weak.", "In random samples, the differences between a case's states and tops moved by a mean 0.01 eV (1% of their mean size) and at most 0.10 eV, in 174 cases, with two more k-points each way in rev-vdW-DF2. Lone atoms' formation energies then moved by a mean 0.01 eV (1% of their mean size) and at most 0.14 eV, in 171 cases. The Bader charges' grid wasn't tested.", "Our DFT code, a second code with its own datasets, differed on the energies between states and tops by a mean 0.02 eV (1% of their mean size) and at most 0.14 eV, in 122 cases, and in r²SCAN+rVV10 by a mean 0.02 eV (1% of their mean size) and at most 0.15 eV, in 122 cases. It didn't repeat the formation energies.", "On lattice sites, a larger slab moved those differences in rev-vdW-DF2 by a mean 0.11 eV (13% of their mean size) and at most 0.53 eV, in 18 cases, and the formation energies by a mean 0.09 eV (5% of their mean size) and at most 0.59 eV, in 20 cases.", "Between the atoms, a larger slab moved those differences in rev-vdW-DF2 by a mean 0.08 eV (4% of their mean size) and at most 0.37 eV, in 9 cases, and the formation energies by a mean 0.05 eV (4% of their mean size) and at most 0.20 eV, in 9 cases.", "With three times the starts, on the same potential, 1 of 119 states and 1 of 15 tops were new or over 0.05 eV lower."], "sites": [{"site_under_the_outermost_atoms_Å": 0.0, "the_guest_lies": "beside or over the vacancy, rather than in it", "formation_energy_eV": {"rev-vdW-DF2": -0.02, "RPBE": 0.0, "BEEF-vdW": -0.02, "r²SCAN+rVV10": -0.09, "range": "0.09 eV, of values near zero", "signs": "too near zero to tell"}, "energy_over_that_at_4.8_Å_eV": {"rev-vdW-DF2": -5.71, "RPBE": -5.77, "BEEF-vdW": -5.82, "r²SCAN+rVV10": -5.98, "range": "0.27 eV, 5% of their mean size", "signs": "agree"}, "in_rev-vdW-DF2": {"move_off_the_site_Å": 1.68, "height_over_the_clean_face's_outermost_atoms_Å": 1.33, "nearest_neighbours_Å": {"Ta": [2.47, 2.64]}, "bader_charge_e": -0.66, "largest_move_of_a_film_atom_Å": 0.18, "it_and_its_neighbours_Å": "Cl 0.00 0.00 1.33; Ta -1.04 -1.24 -0.53; Ta 0.75 1.25 -0.87"}}, {"site_under_the_outermost_atoms_Å": 0.8, "the_guest_lies": "beside or over the vacancy, rather than in it", "formation_energy_eV": {"rev-vdW-DF2": -0.06, "RPBE": -0.18, "BEEF-vdW": -0.17, "r²SCAN+rVV10": -0.14, "range": "0.12 eV, 87% of their mean size", "signs": "agree"}, "energy_over_that_at_4.8_Å_eV": {"rev-vdW-DF2": -5.75, "RPBE": -5.94, "BEEF-vdW": -5.97, "r²SCAN+rVV10": -6.02, "range": "0.27 eV, 5% of their mean size", "signs": "agree"}, "in_rev-vdW-DF2": {"move_off_the_site_Å": 2.18, "height_over_the_clean_face's_outermost_atoms_Å": 1.26, "nearest_neighbours_Å": {"Ta": [2.45, 2.68]}, "bader_charge_e": -0.64, "largest_move_of_a_film_atom_Å": 0.17, "it_and_its_neighbours_Å": "Cl 0.00 0.00 1.26; Ta 1.53 0.80 -0.47; Ta -1.63 0.37 -0.84"}}, {"site_under_the_outermost_atoms_Å": 2.4, "the_guest_lies": "in the site", "formation_energy_eV": {"rev-vdW-DF2": 5.36, "RPBE": 5.5, "BEEF-vdW": 5.51, "r²SCAN+rVV10": 5.56, "range": "0.20 eV, 4% of their mean size", "signs": "agree"}, "energy_over_that_at_4.8_Å_eV": {"rev-vdW-DF2": -0.33, "RPBE": -0.26, "BEEF-vdW": -0.29, "r²SCAN+rVV10": -0.33, "range": "0.07 eV, 23% of their mean size", "signs": "agree"}, "in_rev-vdW-DF2": {"move_off_the_site_Å": 0.11, "height_over_the_clean_face's_outermost_atoms_Å": -2.31, "nearest_neighbours_Å": {"Ta": [2.24, 2.33, 2.36, 2.37, 2.39], "N": [2.71]}, "bader_charge_e": -0.93, "largest_move_of_a_film_atom_Å": 0.31, "it_and_its_neighbours_Å": "Cl 0.00 0.00 -2.31; Ta 1.84 0.64 -3.42; Ta 0.75 -0.90 -0.30; Ta -1.82 0.41 -3.75; Ta -0.28 -2.29 -2.86; Ta -0.88 1.84 -1.06; N 0.81 1.07 0.04"}}, {"site_under_the_outermost_atoms_Å": 4.8, "the_guest_lies": "in the site", "formation_energy_eV": {"rev-vdW-DF2": 5.69, "RPBE": 5.76, "BEEF-vdW": 5.8, "r²SCAN+rVV10": 5.89, "range": "0.20 eV, 3% of their mean size", "signs": "agree"}, "in_rev-vdW-DF2": {"move_off_the_site_Å": 0.12, "height_over_the_clean_face's_outermost_atoms_Å": -4.78, "nearest_neighbours_Å": {"Ta": [2.24, 2.37, 2.37, 2.37, 2.38]}, "bader_charge_e": -0.94, "largest_move_of_a_film_atom_Å": 0.29, "it_and_its_neighbours_Å": "Cl 0.00 0.00 -4.78; Ta 1.82 0.68 -5.88; Ta -0.94 1.80 -3.57; Ta -0.32 -2.29 -5.31; Ta -1.85 0.42 -6.21; Ta 0.60 -0.95 -2.68"}}], "doubts": ["Some of these results are doubtful; see the notes after them."], "notes_on_the_results": {"doubts": ["The state at 0.0 Å isn't the lowest that was found. A structure with the guest over 2.4 Å from the site lies 0.06 eV lower, in rev-vdW-DF2 on the structures' mesh, and such structures weren't sought for themselves.", "The state at 0.8 Å isn't the lowest that was found. A structure with the guest over 2.4 Å from the site lies 0.25 eV lower, in rev-vdW-DF2 on the structures' mesh, and such structures weren't sought for themselves.", "The state at 2.4 Å isn't the lowest that was found. A structure with the guest over 2.4 Å from the site lies 5.33 eV lower, in rev-vdW-DF2 on the structures' mesh, and such structures weren't sought for themselves."]}, "run_times": ["rev-vdW-DF2 single points on a crystal at several volumes in VASP (6 atoms): 472 s on 16 vCPUs (AMD EPYC).", "RPBE single points on a crystal at several volumes in VASP (6 atoms): 100 s on 16 vCPUs (AMD EPYC).", "BEEF-vdW single points on a crystal at several volumes in VASP (6 atoms): 478 s on 16 vCPUs (AMD EPYC).", "r²SCAN+rVV10 single points on a crystal at several volumes in VASP (6 atoms): 345 s on 16 vCPUs (Intel Xeon).", "a search with the learned potential PET-MAD, 5 runs (90 atoms): 62 to 112 s each on 16 vCPUs (AMD EPYC).", "rev-vdW-DF2 relaxation of a slab in VASP, with the learned potential PET-MAD choosing the steps, 10 runs (90 atoms): 584 to 1,509 s each on 16 vCPUs (AMD EPYC, Intel Xeon).", "rev-vdW-DF2 single point on a slab in VASP, with Bader's charges by critic2, 5 runs (90 atoms): 894 to 1,283 s each on 16 vCPUs (AMD EPYC, Intel Xeon).", "RPBE, BEEF-vdW and r²SCAN+rVV10 single points on a slab in VASP, 5 runs (90 atoms): 4,571 to 7,668 s each on 16 vCPUs (AMD EPYC, Intel Xeon).", "rev-vdW-DF2 test for spin in VASP, 5 runs (90 atoms): 1,259 to 1,745 s each on 16 vCPUs (AMD EPYC, Intel Xeon).", "rev-vdW-DF2 relaxation of a molecule, and its single points in four functionals, in VASP, 3 runs (2 to 4 atoms): 132 to 197 s each on 16 vCPUs (AMD EPYC, Intel Xeon)."]}